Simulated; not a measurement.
{"material": "amorphous Zr₈₅Ba₁₅ oxynitride with 20% N", "nominal_atomic_percent": {"Ba": 5.59, "N": 12.54, "O": 50.17, "Zr": 31.69}, "how_its_cells_were_made": "The learned potential PET-MAD-S 1.6 cooled 6 melts of about 98 atoms (starting temperature 4000 to 4400 K) at 88 to 97 K/ps, with its pressure corrected to DFT's, to 45% of their starting temperature, and then to 300 K in a few ps. VASP, in r²SCAN+rVV10 without spin, then relaxed each glass's atoms and volume at 0 K. Springs kept the hot anions from pairing. So fast a quench leaves more disorder than a real glass has, and the composition may really crystallise or unmix.", "cell": "Number 6 of 6. One cell's values scatter about the glass's.", "atoms_in_the_cell": {"Ba": 6, "N": 14, "O": 51, "Zr": 33}, "structure": {"method": "A learned potential's quench, last relaxed in r²SCAN+rVV10 by our DFT code.", "cubic_cell_side_angstrom": 11.343, "positions_angstrom": {"Ba": [[4.43, 1.61, 1.63], [6.43, 6.77, 8.94], [9.93, 3.36, 2.32], [3.54, 1.47, 6.93], [6.09, 11.16, 10.02], [1.31, 0.56, 0.26]], "N": [[10.2, 10.1, 2.59], [8.79, 3.74, 6.96], [9.47, 9.75, 5.42], [10.14, 7.25, 2.44], [8.34, 3.68, 9.79], [6.33, 8.63, 4.75], [0.71, 8.46, 0.05], [1.13, 4.76, 3.11], [8.22, 0.91, 8.55], [2.96, 6.42, 5.62], [9.93, 7.02, 10.06], [9.13, 7.02, 4.97], [1.35, 7.47, 3.59], [0.76, 4.94, 11.04]], "O": [[8.51, 5.02, 0.93], [0.44, 5.14, 8.45], [2.12, 9.92, 9.63], [2.71, 3.56, 8.34], [2.81, 1.11, 4.49], [1.83, 2.35, 2.06], [7.8, 9.22, 7.59], [4.36, 8.42, 10.05], [5.66, 2.36, 10.84], [7.86, 4.44, 3.76], [5.9, 4.43, 1.8], [8.89, 9.41, 0.21], [0.96, 10.09, 4.46], [1.3, 3.41, 6.06], [5.58, 4.97, 10.71], [11.16, 2.45, 11.01], [5.0, 8.01, 7.17], [6.89, 0.19, 6.23], [0.11, 7.2, 6.14], [4.27, 5.42, 8.34], [8.41, 1.54, 0.39], [6.38, 2.62, 5.44], [3.58, 9.02, 4.84], [7.59, 10.49, 3.38], [4.83, 10.96, 3.3], [10.7, 11.22, 9.98], [2.17, 9.97, 1.99], [8.67, 6.32, 7.52], [1.59, 1.27, 8.93], [6.46, 2.18, 2.94], [2.89, 3.12, 10.91], [3.28, 5.7, 1.35], [9.0, 1.36, 5.68], [4.96, 6.27, 3.38], [10.29, 4.45, 4.93], [2.1, 7.19, 8.51], [4.66, 10.51, 7.79], [6.81, 7.08, 0.05], [7.4, 7.89, 2.3], [6.6, 10.59, 1.12], [1.94, 9.76, 7.03], [11.33, 1.86, 4.36], [5.5, 2.62, 8.2], [3.7, 3.89, 3.94], [10.67, 2.86, 8.43], [11.02, 0.51, 6.81], [4.51, 8.28, 1.53], [6.23, 5.44, 5.65], [9.07, 1.1, 3.1], [3.86, 10.97, 0.07], [10.44, 9.47, 8.13]], "Zr": [[5.08, 7.07, 5.31], [4.45, 3.69, 9.58], [11.01, 6.24, 4.08], [1.05, 3.3, 9.51], [6.15, 9.67, 6.52], [1.81, 2.88, 4.1], [3.16, 9.22, 0.16], [2.91, 10.59, 3.79], [3.43, 8.94, 8.35], [9.62, 7.99, 6.74], [8.74, 8.57, 3.71], [0.64, 6.65, 10.07], [2.82, 5.92, 3.49], [8.5, 11.09, 1.56], [5.33, 6.29, 1.19], [7.36, 1.07, 4.31], [1.94, 4.2, 1.1], [9.57, 4.79, 8.62], [9.48, 1.81, 9.99], [10.32, 9.14, 10.29], [10.56, 11.23, 4.35], [7.3, 2.33, 7.32], [8.69, 6.96, 0.77], [9.04, 11.02, 7.12], [2.48, 5.46, 7.45], [8.32, 5.2, 5.54], [10.65, 2.75, 6.19], [5.91, 4.04, 3.86], [1.73, 8.26, 5.51], [0.35, 8.72, 2.15], [7.07, 3.63, 0.13], [0.78, 10.93, 8.31], [5.89, 9.38, 2.65]]}}, "density": {"method": "The volume that VASP's r²SCAN+rVV10 gave after the learned potential's quench.", "known_error": "It was 4% from the measured density (root mean square) in 45 oxide glasses and dense films.", "g_per_cm3": 5.51}, "thermal_conductivity": {"method": "Calculated by the harmonic theory of Allen and Feldman, in r²SCAN+rVV10 without spin, by our plane-wave PAW DFT code. That relaxed the cell's atoms again at its volume, to 0.003 eV/Å, and found its force constants by perturbation theory, at 500 eV and Γ. They were interpolated to 4×4×4 wavevectors, with the long-ranged forces of the Born charges. A mode's diffusivity sums its couplings to the others by the heat flux, and we gave that sum's delta function a Gaussian's standard deviation of 1 meV, which is four spacings of the lower half of the modes. The modes have Bose–Einstein statistics, and the structure is frozen at every temperature. Anharmonicity, the long free paths of sound waves, any electrons' heat and a film's interfaces are left out.", "known_error": "It usually reads low, and it failed its check on films. For about 55 bulk oxide glasses at room temperature, it gave a median 0.8 of the measured value, and 0.65 to 1.1 for eight in ten. About a quarter of those were measured as diffusivities, which we multiplied by our own heat capacities. For 19 oxide and nitride films the median was 0.8 too, but that range was 0.5 to 1.6, and it predicted the changes between one laboratory's films no better than assuming none. In–Zn and In–Ga–Zn oxides read 0.45 to 0.75, and no oxide of Hf or Zr could be checked. Other temperatures are nearly unchecked, and the cold values can be much lower still, as Si₃N₄'s was at 100 K.", "at_300_k_w_per_m_k": 0.869, "along_x_y_and_z_at_300_k_w_per_m_k": [0.876, 0.856, 0.874], "by_temperature_w_per_m_k": {"100 K": 0.435, "150 K": 0.606, "200 K": 0.727, "250 K": 0.811, "300 K": 0.869, "400 K": 0.939, "500 K": 0.978, "600 K": 1.0}}, "dielectric_response": {"method": "Perturbation theory in r²SCAN+rVV10 by our DFT code, on a shifted 2×2×2 mesh, with the ions' part from the harmonic modes at Γ. One soft mode can dominate that part in a cell.", "known_error": "These weren't themselves checked against measurements. In 356 oxide cells both constants were a median 2% above those of a method in VASP, whose static constant erred by about 25% against measured oxides. That one was 1.6 to 1.8 times too high for five of nine films with much La or Zr, and only 0.4 to 0.6 of the four highest measured constants, those of Nb₂O₅, SrTa₂O₆, LaLuO₃ and a bismuth borate.", "electronic_dielectric_constant": 5.09, "static_dielectric_constant": 23.7, "mean_born_charges_e": {"Ba": 2.96, "N": -3.23, "O": -2.66, "Zr": 4.95}}, "run_times": ["r²SCAN+rVV10 relaxation, perturbation theory with a field and Allen–Feldman sums in our DFT code (104 atoms): 688 s on 16 vCPUs (AMD EPYC)."]}